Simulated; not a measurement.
{"formula": "In7Sn3", "space_group": "C2/m", "property": "Mössbauer parameters", "of": {"nucleus": "119Sn"}, "method": {"name": "r²SCAN", "program": "dft", "known_error": "In our tests its isomer shifts missed 27 measured ones by 0.12 mm/s on average, and its splittings were typically a quarter off, and too large for tin(II)."}, "notes": ["The parameters are for atoms at rest. Velocities are for the γ ray of 23.87 keV. The splitting has the sign of eQVzz, for the excited level's tabulated quadrupole moment Q of −132 mb (Stone, IAEA, INDC(NDS)-0833, 2021). A site's number counts its element's sites in the structure's order.", "The isomer shift is against CaSnO₃ or SnO₂, from the density at the nucleus by a straight line that is fitted to the measured shifts of 27 sites. How well it ranks similar crystals hasn't been tested.", "Spin–orbit coupling is left out, which can move the gradients at and beside In and Sn. In our tests it moved some heavy elements' by next to nothing, and Bi's in Bi₂Se₃ by over half.", "The remaining notes are on the crystal's structure and ground state.", "r²SCAN puts grey tin, the reference for Sn, about 0.1 eV per atom too far below white tin, the metal (against the real difference in Mehl et al., arXiv:2010.07168). So a metal's formation energy can be about 0.1 eV too high for each Sn atom, as our fit to measured intermetallics also finds, with a wide scatter. That changes its energy above the hull only where elemental Sn is a competing phase."], "caution": "The crystal's structure or ground state is in some doubt; see the notes after the results.", "values": {"sites": {"Sn1": {"isomer_shift_mm_per_s": 2.44, "quadrupole_splitting_mm_per_s": -0.89, "Vzz_1e21_V_per_m2": 10.7, "asymmetry": 0.23, "Vzz_axis": "at 66° to its shortest bond (to In)"}, "Sn2": {"isomer_shift_mm_per_s": 2.56, "quadrupole_splitting_mm_per_s": -0.46, "Vzz_1e21_V_per_m2": 5.27, "asymmetry": 0.62, "Vzz_axis": "at 66° to its shortest bond (to In)"}}, "mean_isomer_shift_mm_per_s": 2.52}, "structure": {"cell": {"a": 18.284, "b": 4.365, "c": 7.18, "beta": 101.98}, "sites": [["In", "2a", 0, 0, 0], ["In", "4i", 0.1721, 0, 0.5249], ["In", "4i", 0.3675, 0, 0.7973], ["In", "4i", 0.4323, 0, 0.232], ["Sn", "2c", 0, 0, 0.5], ["Sn", "4i", 0.2636, 0, 0.1551]], "relaxed_in": "r²SCAN", "starting_structure": "a calculated one from the Alexandria database"}, "ground_state": {"method": "r²SCAN", "program": "dft", "energy_above_hull_meV_per_atom": 60, "magnetic_order": "none"}, "notes_on_the_results": {"notes": ["By Löwdin's projections, Sn1's valence shell holds 1.42 s and 2.53 p electrons, of which the p orbital along the axis of Vzz holds 0.77 electrons, and the two across it 0.88 each on average; Sn2's valence shell holds 1.50 s and 2.44 p electrons, of which the p orbital along the axis of Vzz holds 0.77 electrons, and the two across it 0.83 each on average. These counts move charge from anions to cations, so they compare only between sites with like neighbours, and to about 0.03 electron. In our tests an imbalance of under 0.2 electron followed the gradient poorly. In a few test crystals an s electron was worth about +3.6 mm/s of shift, and a p electron −0.4.", "The remaining notes are on the crystal's structure and ground state.", "The crystal's relaxation moved far from the starting structure."]}, "run_times": {"this_property": ["r²SCAN single point with electric field gradients, 2 runs (10 atoms): 18 s (756 k-points) and 37 s (1,600 k-points) on 16 vCPUs (AMD EPYC).", "r²SCAN single point (10 atoms, 360 k-points): 15 s on 16 vCPUs (AMD EPYC).", "Together these used 19 vCPU-minutes."]}}